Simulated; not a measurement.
{"subject": "A step of wet etching: the Si–O bond of Si(CH₃)(OH)₂–OSiH₃, attacked in water by H₃PO₄, with 3 further water molecules", "context": "The cluster is a free molecule that stands for one site of a low-k organosilicate, with no lattice to hold it. The etchant is met in hot phosphoric acid. Clusters and etchants are crossed systematically, so this needn't be a workable etch, and one step's rate isn't a film's etch rate.", "cluster_smiles": "C[Si:1](O)(O)[O:2][SiH3]", "etchant_smiles": "[OH:3]P(O)(O)=O", "numbered_atoms": "1 is the centre, 2 leaves it, and 3 or an atom like it attacks. Protons on N, O, S and halogens are free to move, so the names are of the starting forms.", "total_charge": 0, "method": {"search": "A learned potential (OrbMol-v2), with a correction for the solvent that we fitted to DFT, searched at random for the complexes, intermediates and saddles, with protons passing directly or by way of the other molecules. It kept only paths on which the named etchant breaks the named bond, though a water may bind the centre too, and which leave the cluster's other bonds whole. So an attack by another of the molecules, on another bond or on a capping group may be faster. Most of that search ran on a quicker network that we taught to copy the potential, which then refined the lowest. All structures are closed shells, so no path by way of radicals, or of the solid's own electrons and holes, was searched.", "structures_and_vibrations": "B3LYP-D4 in PySCF, in a C-PCM continuum of water with SMD's radii (but at least 2 Å for metals), then converged the lowest candidates, followed each saddle downhill to both its ends by relaxations in short steps, and gave the vibrations, by differences of its forces. Its basis is def2-SVP on H to F, and def2-TZVP on heavier atoms without the main groups' f functions, with diffuse functions on N, chalcogens and halogens. Every structure, vibration and energy here is from DFT or beyond. ", "energies": "Final energies are single points by PySCF, in the def2-TZVPD basis with density fitting, in SMD's continuum of water at 25 °C, with SMD18's radii for Br and I and at least 2 Å for each metal. Elements past Kr have def2's scalar-relativistic core potentials, and there is no other relativity, no spin–orbit coupling and no counterpoise correction. The second continuum is C-PCM, with 1.2 times the van der Waals radii (1.32 Å for H, and at least 2.4 Å for metals) and no surface tensions. The values in a vacuum are on the same structures. There most ions with two or more negative charges don't bind their last electrons, which only the basis holds in. CCSD(T) is a composite estimate of its basis limit in a vacuum, with ωB97M-V's solvation energy added: Hartree–Fock in quadruple zeta, MP2's correlation extrapolated from triple and quadruple zeta (both by PySCF), and Psi4's DLPNO-CCSD(T) less its local MP2 in triple zeta, with its normal cut-offs, but for a tight one on pairs and looser ones on triples. The bases are jun-cc-pV(n+d)Z for H, B to F and Al to Cl, cc-pwCVnZ for the d block, and aug-cc-pwCVnZ less its highest diffuse shell for the heavier p block, with core potentials from Cu on. The d block's outer cores and the heavier p block's d shells are correlated, and other cores are frozen. On 14 small reactions of ours, the local approximation was 0.014 eV (0.6% of their mean size) from canonical CCSD(T) on average, and at most 0.04 eV (3%), and bound every complex a little too weakly.", "charges_and_bond_orders": "Charges, Wiberg's bond orders (both in intrinsic atomic orbitals) and frontier levels are ωB97M-V's in SMD. Atoms are numbered by their lines in that point's own structure, and angles are in degrees.", "free_energies": "A free energy adds to each method's energy the zero-point and thermal terms of a rigid rotor and harmonic oscillator, with Grimme's free-rotor entropy for soft modes, at 1 mol/L. Each state is the lowest arrangement that was found for it, with no symmetry number or entropy of conformers, so values are for one bond. Changes of conformer and of hydrogen bonds, the moves of protons away from an intermediate's centre or within the reactants' and products' complexes, and a metal's uptake of water are all taken to be fast.", "barriers_and_rates": "The barrier is the largest rise in free energy along the path, from the separate reactants, their complex, or any intermediate that is reached before that rise's top. B3LYP-D4, with estimated thermal terms, judges which minima off the path are so reached. But where such a minimum seemed deep enough to raise the barrier, and its way in lay within about 30 kJ/mol of that top, ωB97M-V at 25 °C settles it for all methods. Every method's barrier is along the path that is lowest by ωB97M-V, which needn't be its own lowest. Rates are Eyring's, with no tunnelling or recrossing. The continuum is that of pure water at 25 °C at every temperature, which is a rough stand-in for a hot or concentrated bath, and its own entropy is counted in the energy. Bringing molecules together costs a gas's entropy here, so a barrier from the separate reactants probably grows too fast with temperature, by roughly 15 kJ/mol in 100 K, and these rates give no reliable activation energy."}, "known_errors": "These calculations missed their check against measurements, in every method. On 31 measured rates of molecules in water, ωB97M-V's barriers are 13 kJ/mol (17%) off on average, which is over a hundredfold in rate. It orders 49 of 53 clearly different pairs of molecules' rates rightly, but its differences are about as far off as the measured ones are large. Against 19 etch rates of Si, Ge and their compounds, each taken as one site's barrier, it's 27 kJ/mol (30%) off, and orders only 16 of 21 clear pairs rightly, so it doesn't predict selectivities. Its 22 activation energies are 30 kJ/mol (51%) too low on average. No molecule tested an oxidation, fluoride's attack on Si, or any bond of Si or Ge but Si–O, and nothing tested HfO₂, ZrO₂, a low-k film or any III–V compound but AlN. For Si–O bonds, ωB97M-V's barriers are 13 kJ/mol (19%) too high on average for four methylsiloxanes with H₃O⁺ and OH⁻, but 30 (30%) too low against six etch rates of silica. In our own tests, three new searches in place of the one, with an earlier and less thorough way of following them up, moved 102 barriers by 4 kJ/mol (6%) on average, 13 of them by over 10, and by at most 26. Converging and vibrating the structures again in a triple-zeta basis on every atom moved 21 smaller cases' barriers by 1.2 kJ/mol (1.4%) on average, and by at most 4. The forces leave out the grid's response. Adding it, on a finer grid, moved 34 structures' free energies by 0.3 kJ/mol on average (0.4% of a typical barrier), and by at most 3.", "separate_reactants": {"about": "The zero of every level is the cluster alone at 1 mol/L, and the etchant together with its waters at 1 mol/L, each in the continuum.", "cluster": {"centre": "Si2", "centre's_charge": 1.86, "centre's_neighbours": [{"atoms": "Si2–O5", "group": "O(Si), which leaves", "length_ang": 1.635, "bond_order": 0.72, "charge": -1.02, "hydrogen_bonds_accepted": 0}, {"atoms": "Si2–C1", "group": "CH₃", "length_ang": 1.839, "bond_order": 0.8, "charge": -0.94, "angle_from_the_leaving_atom": 112}, {"atoms": "Si2–O3", "group": "OH", "length_ang": 1.648, "bond_order": 0.75, "charge": -0.91, "hydrogen_bonds_accepted": 0, "angle_from_the_leaving_atom": 110}, {"atoms": "Si2–O4", "group": "OH", "length_ang": 1.653, "bond_order": 0.74, "charge": -0.92, "hydrogen_bonds_accepted": 0, "angle_from_the_leaving_atom": 104}], "highest_filled_eV": -10.98, "lowest_empty_eV": 0.73}, "etchant_with_its_waters": {"molecules": "H₃PO₄ + 3 H₂O", "highest_filled_eV": -11.023, "imaginary_modes_counted_as_real_per_cm": ["14i"]}}, "mechanism": "associative: the centre takes a new group, and the bond breaks afterwards", "lowest_path_found": [{"point": "the reactants' complex", "molecules": "Si₂CH₈O₃ + H₃PO₄ + 3 H₂O", "free_energy_at_25_C_kJ_per_mol": {"ωB97M-V": 23.6, "PBE0-D3(BJ)": 14.2, "r²SCAN-D4": 13.2, "LC-ωPBE-D3(BJ)": 21.8, "CCSD(T)": 29.6, "ωB97M-V in C-PCM": 15.9}, "energy_without_thermal_terms_by_ωB97M-V_kJ_per_mol": -44.4, "centre": "Si2", "centre's_charge": 1.85, "centre's_neighbours": [{"atoms": "Si2–O5", "group": "O(Si), which leaves", "length_ang": 1.624, "bond_order": 0.74, "charge": -1.01, "hydrogen_bonds_accepted": 0}, {"atoms": "Si2–C1", "group": "CH₃", "length_ang": 1.84, "bond_order": 0.81, "charge": -0.94, "angle_from_the_leaving_atom": 111}, {"atoms": "Si2–O3", "group": "OH", "length_ang": 1.652, "bond_order": 0.73, "charge": -0.9, "hydrogen_bonds_accepted": 1, "angle_from_the_leaving_atom": 107}, {"atoms": "Si2–O4", "group": "OH", "length_ang": 1.658, "bond_order": 0.71, "charge": -0.88, "hydrogen_bonds_accepted": 1, "angle_from_the_leaving_atom": 106}]}, {"point": "saddle 1", "what": "Between the two ends of its descents, Si2–O10 forms.", "unstable_mode_per_cm": "104i", "that_mode_mostly_changes": ["Si2–O10"], "free_energy_at_25_C_kJ_per_mol": {"ωB97M-V": 75.7, "PBE0-D3(BJ)": 72.2, "r²SCAN-D4": 67.8, "LC-ωPBE-D3(BJ)": 76.4, "CCSD(T)": 84.5, "ωB97M-V in C-PCM": 75.7}, "energy_without_thermal_terms_by_ωB97M-V_kJ_per_mol": 2.4, "centre": "Si2", "centre's_charge": 1.8, "centre's_neighbours": [{"atoms": "Si2–O5", "group": "O(Si), which leaves", "length_ang": 1.685, "bond_order": 0.65, "charge": -1.03, "hydrogen_bonds_accepted": 0}, {"atoms": "Si2–C1", "group": "CH₃", "length_ang": 1.856, "bond_order": 0.8, "charge": -0.91, "angle_from_the_leaving_atom": 104}, {"atoms": "Si2–O3", "group": "OH", "length_ang": 1.669, "bond_order": 0.71, "charge": -0.86, "hydrogen_bonds_accepted": 1, "angle_from_the_leaving_atom": 98}, {"atoms": "Si2–O4", "group": "OH", "length_ang": 1.69, "bond_order": 0.66, "charge": -0.84, "hydrogen_bonds_accepted": 2, "angle_from_the_leaving_atom": 97}, {"atoms": "Si2–O10", "group": "O(P)", "length_ang": 2.281, "bond_order": 0.21, "charge": -1.03, "hydrogen_bonds_accepted": 0, "angle_from_the_leaving_atom": 174}], "other_imaginary_modes_counted_as_real_per_cm": ["17i"]}, {"point": "intermediate 1", "what": "an adduct", "molecules": "Si₂CH₁₀PO₇⁻ + H₃O⁺ + 2 H₂O", "free_energy_at_25_C_kJ_per_mol": {"ωB97M-V": 71.7, "PBE0-D3(BJ)": 66.3, "r²SCAN-D4": 62.3, "LC-ωPBE-D3(BJ)": 70.0, "CCSD(T)": 79.9, "ωB97M-V in C-PCM": 70.4}, "energy_without_thermal_terms_by_ωB97M-V_kJ_per_mol": -5.0, "centre": "Si2", "centre's_charge": 1.78, "centre's_neighbours": [{"atoms": "Si2–O5", "group": "O(Si), which leaves", "length_ang": 1.735, "bond_order": 0.58, "charge": -1.04, "hydrogen_bonds_accepted": 0}, {"atoms": "Si2–C1", "group": "CH₃", "length_ang": 1.87, "bond_order": 0.78, "charge": -0.91, "angle_from_the_leaving_atom": 100}, {"atoms": "Si2–O3", "group": "OH", "length_ang": 1.686, "bond_order": 0.69, "charge": -0.86, "hydrogen_bonds_accepted": 1, "angle_from_the_leaving_atom": 93}, {"atoms": "Si2–O4", "group": "OH", "length_ang": 1.712, "bond_order": 0.64, "charge": -0.84, "hydrogen_bonds_accepted": 2, "angle_from_the_leaving_atom": 92}, {"atoms": "Si2–O10", "group": "O(P)", "length_ang": 1.941, "bond_order": 0.38, "charge": -0.99, "hydrogen_bonds_accepted": 0, "angle_from_the_leaving_atom": 172}]}, {"point": "saddle 2", "what": "Between the two ends of its descents, Si2–O5 breaks and H27 moves from O12 to O5.", "unstable_mode_per_cm": "440i", "that_mode_mostly_changes": ["O5–H27", "O12–H27"], "free_energy_at_25_C_kJ_per_mol": {"ωB97M-V": 85.2, "PBE0-D3(BJ)": 82.2, "r²SCAN-D4": 75.2, "LC-ωPBE-D3(BJ)": 83.1, "CCSD(T)": 96.3, "ωB97M-V in C-PCM": 86.9}, "energy_without_thermal_terms_by_ωB97M-V_kJ_per_mol": 20.5, "centre": "Si2", "centre's_charge": 1.76, "centre's_neighbours": [{"atoms": "Si2–O5", "group": "O(Si), which leaves", "length_ang": 1.944, "bond_order": 0.39, "charge": -0.94, "hydrogen_bonds_accepted": 1}, {"atoms": "Si2–C1", "group": "CH₃", "length_ang": 1.861, "bond_order": 0.79, "charge": -0.93, "angle_from_the_leaving_atom": 93}, {"atoms": "Si2–O3", "group": "OH", "length_ang": 1.674, "bond_order": 0.73, "charge": -0.91, "hydrogen_bonds_accepted": 0, "angle_from_the_leaving_atom": 87}, {"atoms": "Si2–O4", "group": "OH", "length_ang": 1.689, "bond_order": 0.69, "charge": -0.87, "hydrogen_bonds_accepted": 1, "angle_from_the_leaving_atom": 86}, {"atoms": "Si2–O7", "group": "O(P)", "length_ang": 1.801, "bond_order": 0.49, "charge": -0.98, "hydrogen_bonds_accepted": 0, "angle_from_the_leaving_atom": 171}], "other_changing_bonds": [{"atoms": "O5–H27", "length_ang": 1.276, "bond_order": 0.35}, {"atoms": "O12–H27", "length_ang": 1.152, "bond_order": 0.48}]}, {"point": "the products' complex", "molecules": "SiCH₇PO₆ + SiH₄O + 3 H₂O", "free_energy_at_25_C_kJ_per_mol": {"ωB97M-V": 23.9, "PBE0-D3(BJ)": 14.3, "r²SCAN-D4": 14.8, "LC-ωPBE-D3(BJ)": 21.5, "CCSD(T)": 29.8, "ωB97M-V in C-PCM": 19.8}, "energy_without_thermal_terms_by_ωB97M-V_kJ_per_mol": -40.4, "centre": "Si2", "centre's_charge": 1.84, "centre's_neighbours": [{"atoms": "Si2–O5", "group": "OH(Si), which leaves", "length_ang": 4.515, "bond_order": 0, "charge": -0.9, "hydrogen_bonds_accepted": 1}, {"atoms": "Si2–C1", "group": "CH₃", "length_ang": 1.833, "bond_order": 0.83, "charge": -0.94}, {"atoms": "Si2–O3", "group": "OH", "length_ang": 1.623, "bond_order": 0.81, "charge": -0.92, "hydrogen_bonds_accepted": 0}, {"atoms": "Si2–O4", "group": "OH", "length_ang": 1.66, "bond_order": 0.72, "charge": -0.88, "hydrogen_bonds_accepted": 1}, {"atoms": "Si2–O11", "group": "O(P)", "length_ang": 1.667, "bond_order": 0.66, "charge": -0.97, "hydrogen_bonds_accepted": 0}]}], "barrier": {"at_25_C_kJ_per_mol": {"ωB97M-V": 85.2, "PBE0-D3(BJ)": 82.2, "r²SCAN-D4": 75.2, "LC-ωPBE-D3(BJ)": 83.1, "CCSD(T)": 96.3, "ωB97M-V in C-PCM": 86.9}, "range_over_the_methods_kJ_per_mol": 21.1, "that_range_as_percent_of_ωB97M-V's_barrier": 25, "by_ωB97M-V_it_runs": "from the separate reactants to saddle 2", "its_parts_by_ωB97M-V_kJ_per_mol": {"energy_in_a_vacuum": -39.8, "the_continuum": 60.3, "zero_point_energy": 4.7, "thermal_enthalpy": -4.6, "minus_T_times_entropy": 64.7}, "the_same_rise_by_the_structures'_B3LYP-D4_kJ_per_mol": 87.8}, "rates": [{"celsius": 25, "barrier_by_ωB97M-V_kJ_per_mol": 85.2, "log10_of_the_rate_per_second_with_1_mol_per_L_of_etchant": {"ωB97M-V": -2.1, "PBE0-D3(BJ)": -1.6, "r²SCAN-D4": -0.4, "LC-ωPBE-D3(BJ)": -1.8, "CCSD(T)": -4.1, "ωB97M-V in C-PCM": -2.4}, "log10_of_the_dilute_rate_constant_from_the_separate_reactants_by_ωB97M-V_L_per_mol_s": -2.1}, {"celsius": 80, "barrier_by_ωB97M-V_kJ_per_mol": 97.0, "log10_of_the_rate_per_second_with_1_mol_per_L_of_etchant": {"ωB97M-V": -1.5, "PBE0-D3(BJ)": -1.0, "r²SCAN-D4": 0.0, "LC-ωPBE-D3(BJ)": -1.2, "CCSD(T)": -3.1, "ωB97M-V in C-PCM": -1.7}}, {"celsius": 160, "barrier_by_ωB97M-V_kJ_per_mol": 114.1, "log10_of_the_rate_per_second_with_1_mol_per_L_of_etchant": {"ωB97M-V": -0.8, "PBE0-D3(BJ)": -0.4, "r²SCAN-D4": 0.4, "LC-ωPBE-D3(BJ)": -0.6, "CCSD(T)": -2.1, "ωB97M-V in C-PCM": -1.0}}], "another_path": {"mechanism": "associative: the centre takes a new group, and the bond breaks afterwards", "points": ["the reactants' complex", {"point": "saddle 3", "what": "Between the two ends of its descents, Si2–O11 forms and H27 moves from O12 to O4.", "unstable_mode_per_cm": "122i", "that_mode_mostly_changes": ["Si2–O11"], "free_energy_at_25_C_kJ_per_mol": {"ωB97M-V": 75.1, "PBE0-D3(BJ)": 75.2, "r²SCAN-D4": 72.9, "LC-ωPBE-D3(BJ)": 75.0, "CCSD(T)": 85.5, "ωB97M-V in C-PCM": 76.3}, "energy_without_thermal_terms_by_ωB97M-V_kJ_per_mol": 9.4, "centre": "Si2", "centre's_charge": 1.8, "centre's_neighbours": [{"atoms": "Si2–O5", "group": "O(Si), which leaves", "length_ang": 1.632, "bond_order": 0.74, "charge": -1.01, "hydrogen_bonds_accepted": 0}, {"atoms": "Si2–C1", "group": "CH₃", "length_ang": 1.844, "bond_order": 0.83, "charge": -0.91, "angle_from_the_leaving_atom": 121}, {"atoms": "Si2–O3", "group": "OH", "length_ang": 1.646, "bond_order": 0.77, "charge": -0.89, "hydrogen_bonds_accepted": 1, "angle_from_the_leaving_atom": 115}, {"atoms": "Si2–O4", "group": "OH₂", "length_ang": 1.779, "bond_order": 0.51, "charge": -0.72, "hydrogen_bonds_accepted": 0, "angle_from_the_leaving_atom": 94}, {"atoms": "Si2–O11", "group": "O(P)", "length_ang": 2.359, "bond_order": 0.19, "charge": -1.03, "hydrogen_bonds_accepted": 0, "angle_from_the_leaving_atom": 81}], "other_changing_bonds": [{"atoms": "O4–H27", "length_ang": 1.036, "bond_order": 0.63}, {"atoms": "O12–H27", "length_ang": 1.509, "bond_order": 0.2}], "other_imaginary_modes_counted_as_real_per_cm": ["114i", "27i"]}, {"point": "intermediate 2", "what": "an adduct", "molecules": "Si₂CH₁₁PO₇ + 3 H₂O", "free_energy_at_25_C_kJ_per_mol": {"ωB97M-V": 61.3, "PBE0-D3(BJ)": 64.3, "r²SCAN-D4": 63.3, "LC-ωPBE-D3(BJ)": 62.3, "CCSD(T)": 67.9, "ωB97M-V in C-PCM": 62.4}, "energy_without_thermal_terms_by_ωB97M-V_kJ_per_mol": -8.4, "centre": "Si2", "centre's_charge": 1.78, "centre's_neighbours": [{"atoms": "Si2–O5", "group": "O(Si), which leaves", "length_ang": 1.652, "bond_order": 0.71, "charge": -1.01, "hydrogen_bonds_accepted": 0}, {"atoms": "Si2–C1", "group": "CH₃", "length_ang": 1.855, "bond_order": 0.81, "charge": -0.91, "angle_from_the_leaving_atom": 122}, {"atoms": "Si2–O3", "group": "OH", "length_ang": 1.663, "bond_order": 0.73, "charge": -0.89, "hydrogen_bonds_accepted": 1, "angle_from_the_leaving_atom": 116}, {"atoms": "Si2–O4", "group": "OH₂", "length_ang": 2.054, "bond_order": 0.31, "charge": -0.71, "hydrogen_bonds_accepted": 0, "angle_from_the_leaving_atom": 82}, {"atoms": "Si2–O11", "group": "O(P)", "length_ang": 1.791, "bond_order": 0.5, "charge": -0.97, "hydrogen_bonds_accepted": 0, "angle_from_the_leaving_atom": 92}]}, {"point": "saddle 4", "what": "Between the two ends of its descents, Si2–O5 breaks, H23 moves from O7 to O5 and H27 moves from O4 to O13.", "unstable_mode_per_cm": "443i", "that_mode_mostly_changes": ["O7–H23", "O5–H23"], "free_energy_at_25_C_kJ_per_mol": {"ωB97M-V": 90.0, "PBE0-D3(BJ)": 86.3, "r²SCAN-D4": 81.3, "LC-ωPBE-D3(BJ)": 88.8, "CCSD(T)": 100.8, "ωB97M-V in C-PCM": 87.8}, "energy_without_thermal_terms_by_ωB97M-V_kJ_per_mol": 16.7, "centre": "Si2", "centre's_charge": 1.77, "centre's_neighbours": [{"atoms": "Si2–O5", "group": "OH(Si), which leaves", "length_ang": 1.931, "bond_order": 0.4, "charge": -0.89, "hydrogen_bonds_accepted": 0}, {"atoms": "Si2–C1", "group": "CH₃", "length_ang": 1.849, "bond_order": 0.83, "charge": -0.92, "angle_from_the_leaving_atom": 93}, {"atoms": "Si2–O3", "group": "OH", "length_ang": 1.652, "bond_order": 0.77, "charge": -0.89, "hydrogen_bonds_accepted": 0, "angle_from_the_leaving_atom": 91}, {"atoms": "Si2–O4", "group": "OH₂", "length_ang": 1.898, "bond_order": 0.41, "charge": -0.7, "hydrogen_bonds_accepted": 0, "angle_from_the_leaving_atom": 173}, {"atoms": "Si2–O11", "group": "O(P)", "length_ang": 1.676, "bond_order": 0.65, "charge": -0.98, "hydrogen_bonds_accepted": 0, "angle_from_the_leaving_atom": 88}], "other_changing_bonds": [{"atoms": "O5–H23", "length_ang": 1.137, "bond_order": 0.49}, {"atoms": "O7–H23", "length_ang": 1.306, "bond_order": 0.33}]}, "the products' complex"], "barrier_at_25_C_kJ_per_mol": {"ωB97M-V": 90.0, "PBE0-D3(BJ)": 86.3, "r²SCAN-D4": 81.3, "LC-ωPBE-D3(BJ)": 88.8, "CCSD(T)": 100.8, "ωB97M-V in C-PCM": 87.8}}, "net_reaction": {"about": "That bond's reaction with the neutral reagent, between separate molecules in the continuum with no explicit water, each at 1 mol/L but for water, which is pure. Against eight measured equilibria, ωB97M-V's net reactions are 28 kJ/mol (109%) too favourable for the four in which HF replaces a borate's OH, and 6 (47%) off on average for the rest.", "smiles": "C[Si](O)(O)O[SiH3] + O=P(O)(O)O >> C[Si](O)(O)OP(=O)(O)O + O[SiH3]", "free_energy_at_25_C_kJ_per_mol": {"ωB97M-V": 5.0, "PBE0-D3(BJ)": 4.6, "r²SCAN-D4": 5.5, "LC-ωPBE-D3(BJ)": 4.6, "CCSD(T)": 5.8, "ωB97M-V in C-PCM": 3.8}, "energy_without_thermal_terms_by_ωB97M-V_kJ_per_mol": 1.0}, "other_saddles_or_held_points": {"about": "These are the structures' own B3LYP-D4 energies, with no thermal terms, above the reactants' complex. None is on the paths above.", "list": [{"between": ["the products' complex", "an adduct"], "is_a_saddle": true, "energy_kJ_per_mol": 68.3, "changing_bonds_ang": ["Si–O 2.24"]}, {"between": ["the products' complex", "an adduct"], "is_a_saddle": true, "energy_kJ_per_mol": 73.5, "changing_bonds_ang": ["Si–O 2.31", "O–H 1.04", "O–H 1.49"]}, {"between": ["intermediate 2", "an adduct"], "is_a_saddle": true, "energy_kJ_per_mol": 75.5, "changing_bonds_ang": ["O–H 1.13", "O–H 1.31"]}, {"between": ["intermediate 1", "an adduct"], "is_a_saddle": true, "energy_kJ_per_mol": 75.9, "changing_bonds_ang": ["Si–O 1.86", "O–H 1.28", "O–H 1.15"]}, {"between": ["the reactants' complex", "an adduct"], "is_a_saddle": true, "energy_kJ_per_mol": 80.3, "changing_bonds_ang": ["Si–O 1.91", "O–H 1.25", "O–H 1.55", "O–H 1.03", "O–H 1.17"]}]}, "starts_in_the_search": 9341, "doubts": ["Some of these results are doubtful; see the notes after them."], "series": ["Si–OSiH₃, with OH or CH₃ on the centre, in which what changes is the number of CH₃ groups on the centre", "Si(OH)₂R–OSiH₃, in which what changes is the group R on the centre", "Si(CH₃)(OH)₂–OSiH₃ with each etchant"], "structures_ang": {"the separate cluster": ["C -0.397 -0.706 -1.971", "Si 0.187 -0.639 -0.228", "O 1.637 -1.423 -0.179", "O -0.876 -1.294 0.856", "O 0.368 0.902 0.288", "Si 0.000 2.008 1.450", "H -0.552 -1.749 -2.290", "H -1.351 -0.166 -2.078", "H 0.341 -0.245 -2.646", "H 2.095 -1.509 0.671", "H -1.137 -2.221 0.750", "H 0.542 1.575 2.761", "H 0.614 3.298 1.059", "H -1.471 2.168 1.558"], "the reactants' complex": ["C -2.905 1.823 0.546", "Si -1.236 1.067 0.375", "O -1.017 -0.163 1.454", "O -0.972 0.488 -1.156", "O -0.068 2.159 0.660", "Si 1.328 2.990 0.431", "O 1.406 -0.230 -1.916", "P 2.205 -1.189 -0.962", "O 3.530 -1.485 -1.779", "O 1.444 -2.402 -0.562", "O 2.782 -0.365 0.227", "O -2.492 -1.599 -1.778", "O 1.511 -0.421 2.430", "O -1.074 -2.598 0.337", "H -3.688 1.081 0.322", "H -3.062 2.188 1.574", "H -3.024 2.672 -0.146", "H -1.115 -1.097 1.122", "H -1.575 -0.243 -1.483", "H 2.302 2.618 1.482", "H 1.891 2.692 -0.906", "H 1.032 4.439 0.530", "H 0.473 0.036 -1.617", "H 3.396 -1.946 -2.626", "H 2.270 -0.398 1.124", "H -2.069 -2.153 -1.080", "H -2.267 -2.027 -2.619", "H 0.565 -0.280 2.173", "H 1.752 0.348 2.970", "H -1.190 -3.406 0.858", "H -0.133 -2.598 0.018"], "saddle 1": ["C 0.406 -2.470 -0.355", "Si 0.477 -0.675 -0.824", "O -0.876 0.041 -1.489", "O 1.409 0.353 0.140", "O 1.472 -0.638 -2.184", "Si 2.291 -1.531 -3.280", "O -1.470 0.688 3.189", "P -0.657 -0.354 2.466", "O -0.964 -1.723 3.240", "O -0.894 -0.481 0.988", "O 0.906 -0.119 2.708", "O -1.882 2.638 1.613", "O -2.928 1.471 -0.411", "O 0.541 2.932 0.790", "H -0.636 -2.818 -0.325", "H 0.964 -3.101 -1.064", "H 0.833 -2.620 0.648", "H -0.760 0.265 -2.426", "H 2.288 0.524 -0.236", "H 2.945 -0.611 -4.242", "H 3.334 -2.358 -2.618", "H 1.375 -2.435 -4.022", "H -1.767 1.875 2.308", "H -0.517 -2.498 2.856", "H 1.338 0.091 1.838", "H -0.929 2.828 1.285", "H -2.353 2.209 0.803", "H -2.186 0.937 -0.796", "H -3.208 2.077 -1.114", "H 0.619 3.473 -0.011", "H 0.831 2.028 0.524"], "intermediate 1": ["C 0.414 -2.474 -0.378", "Si 0.417 -0.632 -0.702", "O -0.800 0.081 -1.626", "O 1.382 0.380 0.286", "O 1.566 -0.556 -2.000", "Si 2.597 -1.451 -2.881", "O -1.844 0.553 2.857", "P -0.892 -0.426 2.242", "O -1.299 -1.852 2.825", "O -0.886 -0.442 0.724", "O 0.604 -0.200 2.726", "O -2.046 2.616 1.347", "O -2.885 1.572 -0.817", "O 0.443 2.943 0.807", "H 0.795 -2.672 0.637", "H -0.617 -2.857 -0.412", "H 1.022 -3.056 -1.087", "H -0.516 0.242 -2.537", "H 2.268 0.519 -0.083", "H 3.332 -0.561 -3.816", "H 3.593 -2.151 -2.023", "H 1.886 -2.484 -3.684", "H -2.033 1.826 2.002", "H -0.757 -2.592 2.497", "H 1.162 0.074 1.945", "H -1.055 2.807 1.157", "H -2.425 2.237 0.460", "H -2.122 1.018 -1.138", "H -3.056 2.218 -1.521", "H 0.956 3.285 1.555", "H 0.796 2.036 0.638"], "saddle 2": ["C -1.319 0.072 2.331", "Si -0.549 -0.172 0.655", "O -1.015 -1.479 -0.280", "O 0.676 0.889 0.179", "O 0.876 -1.298 1.348", "Si 1.287 -1.850 2.853", "O -1.737 0.854 -0.229", "P -1.906 1.276 -1.695", "O -1.019 0.603 -2.686", "O -1.797 2.851 -1.754", "O -3.451 1.010 -1.974", "O 2.227 -1.932 -0.566", "O 1.266 -0.846 -2.679", "O 0.477 3.472 -0.637", "H -0.607 0.548 3.024", "H -1.615 -0.895 2.771", "H -2.214 0.706 2.276", "H -0.561 -2.305 -0.064", "H 1.553 0.661 0.518", "H 1.575 -0.722 3.771", "H 0.198 -2.675 3.431", "H 2.505 -2.684 2.699", "H -3.721 1.127 -2.902", "H 1.828 -1.487 -1.406", "H -0.915 3.190 -1.382", "H 2.178 -2.894 -0.703", "H 1.603 -1.660 0.363", "H 1.913 -0.251 -3.087", "H 0.429 -0.315 -2.607", "H 0.648 2.555 -0.298", "H 1.188 3.650 -1.272"], "the products' complex": ["C 2.896 1.007 -0.749", "Si 1.166 1.373 -0.267", "O 0.180 1.198 -1.545", "O 0.979 2.861 0.446", "O -1.032 -2.502 -0.997", "Si -0.323 -2.172 -2.460", "O -1.592 -0.648 0.850", "P -0.457 -0.317 1.766", "O -0.826 0.631 2.945", "O 0.146 -1.552 2.495", "O 0.724 0.358 0.979", "O -2.441 1.172 -1.003", "O -1.024 3.101 2.321", "O 0.277 -3.693 1.100", "H 3.237 1.717 -1.519", "H 3.568 1.086 0.119", "H 2.971 -0.012 -1.161", "H -0.808 1.241 -1.430", "H -0.341 3.157 1.610", "H 1.073 -1.702 -2.291", "H -1.101 -1.160 -3.214", "H -0.317 -3.456 -3.199", "H -1.272 -1.760 -0.378", "H -2.978 0.738 -1.684", "H 0.225 -2.418 1.942", "H -2.303 0.490 -0.305", "H 1.152 3.654 -0.085", "H -1.867 3.304 1.885", "H -0.954 1.627 2.708", "H -0.150 -3.403 0.257", "H 1.191 -3.918 0.863"], "saddle 3": ["C 1.812 -0.586 -1.549", "Si 0.550 0.199 -0.458", "O -1.028 -0.253 -0.582", "O 0.365 1.762 -1.287", "O 0.971 0.887 0.962", "Si 0.911 0.561 2.578", "O 0.697 -4.177 0.330", "P -0.088 -2.917 0.945", "O -1.441 -2.746 0.323", "O -0.343 -3.302 2.483", "O 0.856 -1.756 0.826", "O -1.079 3.473 -0.079", "O -2.717 1.499 0.783", "O -0.268 1.784 -3.791", "H 1.492 -1.595 -1.845", "H 2.767 -0.680 -1.010", "H 1.981 0.013 -2.456", "H -1.281 -1.174 -0.302", "H 0.123 1.764 -2.276", "H 2.058 -0.263 3.017", "H -0.368 -0.081 2.955", "H 0.994 1.879 3.256", "H 0.186 -5.004 0.329", "H -1.735 2.861 0.352", "H 0.469 -3.404 3.008", "H -0.607 3.908 0.649", "H -0.186 2.496 -0.804", "H -2.188 0.805 0.326", "H -2.652 1.282 1.726", "H -0.767 0.989 -4.042", "H 0.515 1.779 -4.366"], "intermediate 2": ["C 0.469 1.776 1.960", "Si 0.235 0.831 0.380", "O -1.287 0.351 -0.087", "O -0.217 2.605 -0.550", "O 1.407 0.778 -0.783", "Si 2.413 -0.397 -1.350", "O -0.520 -1.847 2.928", "P 0.906 -1.622 2.281", "O 1.865 -1.134 3.294", "O 1.411 -3.043 1.753", "O 0.704 -0.777 1.013", "O -2.363 -1.956 1.023", "O -1.501 -0.113 -2.814", "O -0.318 2.313 -3.180", "H -0.040 1.254 2.785", "H 0.097 2.808 1.917", "H 1.542 1.805 2.207", "H -1.618 -0.494 0.295", "H -0.274 2.548 -1.553", "H 1.651 -1.597 -1.773", "H 3.421 -0.786 -0.334", "H 3.111 0.172 -2.527", "H -1.263 -1.940 2.262", "H -2.327 -2.758 0.477", "H 0.877 -3.428 1.036", "H -3.295 -1.858 1.277", "H -1.042 3.022 -0.253", "H -0.905 -0.851 -3.015", "H -1.453 -0.007 -1.834", "H -0.924 2.916 -3.637", "H -0.762 1.427 -3.197"], "saddle 4": ["C 0.718 2.050 1.397", "Si 0.439 1.015 -0.110", "O 1.190 1.269 -1.560", "O 1.865 -0.173 0.286", "O -1.082 2.056 -0.685", "Si -1.461 3.688 -0.619", "O -2.595 0.276 -1.338", "P -1.730 -0.902 -0.896", "O -2.385 -2.032 -0.178", "O -0.946 -1.390 -2.195", "O -0.598 -0.293 0.036", "O 1.338 -2.403 -1.170", "O 1.253 -1.485 2.442", "O -0.165 -3.330 0.947", "H 0.959 3.086 1.108", "H -0.196 2.077 2.009", "H 1.545 1.676 2.016", "H 0.700 1.793 -2.209", "H 1.869 -0.939 -0.351", "H -1.885 4.058 0.750", "H -2.564 3.912 -1.579", "H -0.254 4.454 -1.003", "H -1.882 1.329 -1.038", "H 0.927 -2.913 -0.429", "H -0.101 -1.872 -1.973", "H 1.950 -3.007 -1.617", "H 1.728 -0.629 1.184", "H 1.975 -1.924 2.918", "H 0.737 -2.211 2.012", "H -0.316 -4.250 1.210", "H -1.037 -2.985 0.635"]}, "notes_on_the_results": {"doubts": ["For saddle 3: a further imaginary mode of 114i cm⁻¹ remained, though it was pushed along that mode and relaxed again."]}, "run_times": ["search by a learned potential (OrbMol-v2) plus a model of solvation (31 atoms): 959 s on 32 vCPUs (AMD EPYC).", "convergence of saddles, with the descents to their ends, by B3LYP-D4 in C-PCM water, in PySCF, 10 runs (31 atoms): 580 to 1,523 s each on 16 vCPUs (AMD EPYC, Intel Xeon).", "relaxation of the lowest candidates by B3LYP-D4 in C-PCM water, in PySCF, 5 runs (31 atoms): 56 to 685 s each on 16 vCPUs (AMD EPYC, Intel Xeon).", "vibrations by B3LYP-D4 in C-PCM water, in PySCF, 8 runs (31 atoms): 759 to 1,247 s each on 32 vCPUs (AMD EPYC, Intel Xeon).", "search by a learned potential (OrbMol-v2) plus a model of solvation, 3 runs (14 to 17 atoms): 89 to 428 s each on 16 vCPUs (AMD EPYC, Intel Xeon).", "relaxation of the lowest candidates by B3LYP-D4 in C-PCM water, in PySCF, 4 runs (6 to 17 atoms): 17 to 276 s each on 4 vCPUs (AMD EPYC).", "vibrations by B3LYP-D4 in C-PCM water, in PySCF, 3 runs (6 to 14 atoms): 21 to 393 s each on 4 vCPUs (AMD EPYC).", "vibrations by B3LYP-D4 in C-PCM water, in PySCF, 2 runs (16 to 17 atoms): 161 to 212 s each on 16 vCPUs (AMD EPYC).", "search by a learned potential (OrbMol-v2) plus a model of solvation, 2 runs (6 to 8 atoms): 18 to 161 s each on 4 vCPUs (AMD EPYC).", "relaxation of the lowest candidates by B3LYP-D4 in C-PCM water, in PySCF (16 atoms): 241 s on 8 vCPUs (AMD EPYC).", "def2-TZVPD single points in PySCF, in four functionals in SMD water, and in ωB97M-V also in C-PCM and a vacuum, 8 runs (31 atoms): 733 to 1,067 s each on 8 vCPUs (AMD EPYC, Intel Xeon).", "def2-TZVPD single points in PySCF, in four functionals in SMD water, and in ωB97M-V also in C-PCM and a vacuum, 5 runs (6 to 17 atoms): 39 to 360 s each on 4 vCPUs (AMD EPYC)."]}